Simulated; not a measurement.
{"formula": "MnW3(PO4)6", "space_group": "R3", "property": "refractive index and optical absorption", "method": {"name": "r²SCAN+U by independent particles, moved to HSE06's gap, without excitons, local fields, phonons or spin–orbit coupling", "program": "dft", "known_error": "We have no test on magnets, and in our tests on 54 other crystals with direct gaps over 1.2 eV, it missed the refractive index measured below the gap by 3% on average."}, "notes": ["Those differ slightly, which adds to the error of any difference between the runs, and can by itself fail a check.", "In a magnet one shift for all transitions is crude, and those within an ion's own shell, which colour many such crystals, are missing. If p, d or f levels of W form a band edge, spin–orbit coupling mixes them, which can brighten a weak or forbidden transition, though not one that parity forbids.", "Spin–orbit coupling, which is left out, may change the gap and this spectrum.", "The onsets share the error of HSE06's gap. In our tests on 44 magnetic insulators of 3d metals, HSE06 missed the measured gap, mostly an edge of absorption, by 0.7 eV on average, and was usually too wide.", "Coordinates of k are in the reciprocal axes of the conventional cell.", "The remaining notes are on the crystal's structure and ground state.", "The gap in r²SCAN+U may be too narrow, but a U on Mo or W can also open a gap in a crystal that is really a metal.", "The magnetic orders were compared without spin–orbit coupling, which is strong on W, and can change which is lowest.", "r²SCAN+U can choose the wrong magnetic order, or give one to a crystal that really has none."], "caution": "Some of these results are doubtful; see the notes after them.", "structure": {"cell": {"a": 8.628, "c": 21.889}, "sites": [["Mn", "3a", 0, 0, -0.0012], ["W", "3a", 0, 0, 0.2185], ["W", "3a", 0, 0, 0.5023], ["W", "3a", 0, 0, 0.7174], ["P", "9b", 0.0474, 0.385, 0.7758], ["P", "9b", 0.0548, 0.6731, 0.2778], ["O", "9b", -0.0277, 0.8114, 0.554], ["O", "9b", 0.0511, 0.2091, 0.7673], ["O", "9b", 0.0124, 0.8257, 0.2712], ["O", "9b", 0.0698, 0.227, 0.0568], ["O", "9b", 0.1488, 0.4684, 0.8361], ["O", "9b", 0.1426, 0.4898, 0.1223], ["O", "9b", 0.1754, 0.7401, 0.6127], ["O", "9b", 0.1787, 0.7218, 0.3344]], "relaxed_in": "r²SCAN+U (U = 1.7 eV on Mn and 3 eV on W)", "starting_structure": "a calculated one from the Materials Project"}, "values": {"refractive_index_at_long_wavelengths": 2.0, "electronic_permittivity": 4.01, "refractive_index_at_589_nm": 1.58, "refractive_index_at_589_nm_by_polarisation": {"across c": 1.55, "along c": 1.64}, "birefringence_at_long_wavelengths": 0.022, "birefringence_at_589_nm": 0.094, "abbe_number": null, "onset_of_direct_absorption_at_1_per_μm_eV": 1.32, "onset_above_band_gap_eV": 0.08, "onset_of_direct_absorption_at_10_per_μm_eV": 1.41, "direct_absorption_at_589_nm_per_μm": 9.3, "efficiency_of_an_ideal_solar_cell_0.5_μm_thick_by_direct_absorption_percent": 29.5}, "ground_state": {"method": "r²SCAN+U", "program": "dft", "energy_above_hull_meV_per_atom": 16, "magnetic_order": "ferromagnetic", "kind_of_order_is_decided_in_this_method": false}, "notes_on_the_results": {"notes": ["Every transition is moved up by 0.48 eV, which makes the least direct gap 1.32 eV, as in HSE06. The band gap in HSE06 is 1.24 eV, and without phonons nothing is absorbed between the two.", "The transition across r²SCAN+U's least direct gap, at a point near k = (0.42, −0.27, 0.52), is weak: its Kane energy 2|p|²/m is 0.07 eV, as a mean over polarisations (0.07 across c and 0.08 along c). No transition at that point up to 3.0 eV higher has a mean Kane energy of 1 eV. But absorption is strong just above that gap, so the transition across the least direct gap doesn't describe the edge.", "Up to 8 eV, the mean ε₂, smoothed, has peaks of 2.4 at 1.5 eV, 1.6 at 2.0 eV and 2.8 at 4.7 eV.", "Light of 589 nm lies above the direct gap, so the index there is the real part of a complex one, which we haven't tested and which can change fast with the wavelength. The mean index doesn't rise from 656 nm to 486, where it is 1.91 and 1.74, so it has no Abbe number.", "Sunlight (AM1.5G) offers 38.0 mA/cm² above the band gap of 1.24 eV, of which a film 500 nm thick on a mirror, with no reflection at its front, absorbs 34.0 by direct transitions. With only the radiative loss of a perfect absorber with that gap, a film's efficiency would be 29.5%.", "HSE06 can hold up moments and open a false gap in a compound of a 4d or 5d metal that is really a metal, as many ruthenates and molybdates are.", "The remaining notes are on the crystal's structure and ground state.", "The magnetic order is undecided, since the lowest states are too close to rank with confidence.", "The gap depends on the order: in r²SCAN+U and on the same k-points, another state, with opposed spins and no net moment, has a gap that is 0.12 eV wider."]}, "run_times": {"this_property": ["HSE06 single point with band energies (34 atoms, 16 k-points, bands at 7 k-points, spin-polarised): 2.8 min on 16 vCPUs (AMD EPYC).", "PBEsol+U single point, 2 runs (34 atoms, 9 k-points, spin-polarised): 26 to 31 s each on 4 vCPUs (AMD EPYC).", "PBEsol+U search for the lowest filling of the orbitals (34 atoms, 9 k-points, spin-polarised, light settings): 4.0 min on 4 vCPUs (AMD EPYC).", "HSE06 single point with band energies (34 atoms, 16 k-points, bands at 7 k-points, spin-polarised): 8.7 min on 16 vCPUs (AMD EPYC).", "r²SCAN+U single point with independent-particle optics, 2 runs (34 atoms, 256 k-points, spin-polarised): 3.3 min (1 k-point for the optics, 64 empty bands) and 1.8 h (121 empty bands) on 16 vCPUs (AMD EPYC).", "Together these used 33 vCPU-hours."]}}